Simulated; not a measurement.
{"formula": "RbTl2PuCl6", "space_group": "P2_1/c", "property": "orbital make-up of the electronic states", "method": {"name": "r²SCAN+U (U = 1 eV on Pu), with Löwdin's projections of the states", "program": "dft", "known_error": "We haven't tested it with a U on an f shell, and without a U another choice of orbitals often changes a share by 10 to 60% of itself, and typically moves a centre by 0.1 eV, or by 0.3 for an early metal's d and 0.7 for a metal's p."}, "notes": ["The DFT code projects the states on free atoms' orbitals, made orthogonal by Löwdin's method, and our own script averages over energy, so counts and shares are approximate.", "A shell's centre is the mean energy of the middle 80% of its filled states, over all its element's atoms, and its marks are the means around their 10% and 90% points. Its count includes its share of the bonds, so a formally empty shell has one too.", "Energies are from the valence-band top, and states are counted down to −12 eV, or −17 for Rb 4p, Tl 6s, Tl 6p, Pu 6d and Cl 3p. A shell may have gaps between its marks, so its centre is a mean and needn't be a level. Weight in a distant band can pull a mark far out, and the centre too.", "The U lowers the filled states of the shell that it acts on and raises the empty ones, so these figures depend on its size.", "In reality the 5f states of Pu are much changed by spin–orbit coupling and by correlation, which are left out, so their figures are only a rough guide.", "The shares of the highest filled and the lowest empty state are means over any states that are degenerate with them. Those within 0.3 eV can differ, since a flatter band nearby can outweigh that state.", "The rest of the states lies in shells that aren't named, such as most elements' outer s, or in no orbital, as between the atoms. Most metals' empty p shells aren't projected on, so their neighbours' counts and shares take in part of that weight.", "The d shell of Pu is wide enough to take in part of the neighbours' states, so its weight in the filled states can be too high.", "These states are calculated without spin–orbit coupling, which would split Rb 4p and Tl 6p.", "The remaining notes are on the crystal's structure and ground state.", "With spin–orbit coupling a gap in r²SCAN+U is usually too narrow, so it needn't be nearer the real one than the gap without.", "r²SCAN+U can choose the wrong magnetic order, or give one to a crystal that really has none."], "caution": "The crystal's structure or ground state is in some doubt; see the notes after the results.", "values": {"filled_shells": {"Rb 4p": {"electrons_per_atom": 6.0, "centre_eV": -10.15, "lower_mark_eV": -10.2, "upper_mark_eV": -10.1}, "Tl 6s": {"electrons_per_atom": 1.9, "centre_eV": -3.95, "lower_mark_eV": -5.2, "upper_mark_eV": -1.5}, "Tl 6p": {"electrons_per_atom": 0.7, "centre_eV": null, "lower_mark_eV": null, "upper_mark_eV": -2.2}, "Pu 6d": {"electrons_per_atom": 1.8, "centre_eV": null, "lower_mark_eV": null, "upper_mark_eV": -2.6}, "Pu 5f": {"electrons_per_atom": 5.2, "centre_eV": -0.55, "lower_mark_eV": -2.3, "upper_mark_eV": 0.0}, "Cl 3p": {"electrons_per_atom": 5.5, "centre_eV": -2.67, "lower_mark_eV": -3.7, "upper_mark_eV": -1.8}}, "shares_within_0.3_eV_of_the_valence_band_top_percent": {"Pu 5f": 92, "Cl 3p": 7, "the rest": 1}, "shares_within_0.3_eV_of_the_conduction_band_bottom_percent": {"Pu 5f": 92, "Cl 3p": 6, "the rest": 1}, "shares_of_the_highest_filled_state_percent": {"Pu 5f": 97, "Cl 3p": 2, "Tl 6s": 1}, "shares_of_the_lowest_empty_state_percent": {"Pu 5f": 93, "Cl 3p": 5, "the rest": 2}, "other_spins_edge_below_the_valence_band_top_eV": 1.17, "other_spins_edge_above_the_conduction_band_bottom_eV": 1.49, "top_and_bottom_have_opposite_spins": false}, "structure": {"cell": {"a": 7.477, "b": 8.416, "c": 12.675, "beta": 121.66}, "sites": [["Rb", "2a", 0, 0, 0], ["Tl", "4e", 0.2032, 0.0708, 0.7313], ["Pu", "2d", 0.5, 0, 0.5], ["Cl", "4e", 0.1531, 0.1591, 0.4619], ["Cl", "4e", 0.2491, 0.7337, 0.4083], ["Cl", "4e", 0.4151, 0.0808, 0.2698]], "relaxed_in": "r²SCAN+U (U = 1 eV on Pu)", "starting_structure": "a calculated one from the Alexandria database"}, "ground_state": {"method": "r²SCAN+U", "program": "dft", "energy_above_hull_meV_per_atom": 27, "magnetic_order": "ferromagnetic", "kind_of_order_is_decided_in_this_method": false}, "notes_on_the_results": {"notes": ["Part of Tl 6p lies far down, among the s bands, which pull its lower mark down to −14.8 eV, and can pull its centre too, which comes out at −4.83 eV, so neither is given as a value.", "Part of Pu 6d lies far down, among the s bands, which pull its lower mark down to −15.0 eV, and can pull its centre too, which comes out at −5.87 eV, so neither is given as a value.", "The highest energy at which Rb 4p holds most of the states is −10.11 eV, and the next band begins 4.80 eV above that.", "The remaining notes are on the crystal's structure and ground state.", "The ground state's moments on plutonium are the spins alone, without the orbital moments that spin–orbit coupling brings. The real moments on plutonium, and their order, may be quite different, or they may vanish.", "The magnetic order is undecided, since the lowest states are too close to rank with confidence. The spins lie 7.5 Å or more apart and hardly couple, so they would be paramagnetic at all but the lowest temperatures.", "The electrons with a U may settle in several states, and this is the lowest that a search found in this cell."]}, "run_times": {"this_property": ["r²SCAN+U single point with density of states (20 atoms, 36 k-points, 336-point k-mesh for the density of states, spin-polarised): 4.2 min on 16 vCPUs (Intel Xeon)."]}}